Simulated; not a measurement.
{"what": "The passage of one N atom through monolayer 1H-MoS₂ with two S vacancies, one in each face and as close as they can be.", "series": ["Non-metal atoms through monolayer 1H-MoS₂ with two S vacancies, one in each face and as close as they can be (the atom changes)", "N atoms through openings in monolayer 1H-MoS₂ (the opening changes)", "N atoms through sheets with two chalcogen vacancies, one in each face and as close as they can be (the sheet changes)"], "method": "Plane-wave PAW DFT in VASP 6.6.1, with Gaussian smearing of 0.01 eV, and a correction of the energy for the cell's dipole. Structures, and every value that names no other method, are from r²SCAN+rVV10 on Γ alone, at its own lattice constant. Structures, paths and vibrations are on quicker settings (450 eV, coarser grids and softer datasets), and the values under energies are single points at 500 eV. At each minimum and top the next lower total moment was tried too. So was the next higher, if the free guest and the empty sheet have that much, if moments were opposed, or if the gap for turning a spin was under 1.2 eV. Where a low-lying state had two or more unpaired electrons on separate atoms, one start with those opposed was tried as well. The values of HSE06+D3(BJ), rev-vdW-DF2, RPBE+D3(0) are single points at those structures, from r²SCAN+rVV10's lowest spin state and any of another total within 0.4 eV, and not their own minima or saddles. D3 is added by the library dftd3, with no three-body term. Each value under energies includes the change that r²SCAN+rVV10 gave on a shifted 2×2 k-mesh. The periodic cell is neutral, with one guest, and the sheet free-standing, with no substrate or field. Spin is collinear, with no spin–orbit coupling. Energies are static, with no zero-point or thermal terms, except where they say so.", "search": "The learned potential PET-MAD-S 1.6 proposed the structures: it dropped the atom on up to ten spots of each face (or of one, where they're alike) and put it at 16 random places in the sheet, all within 2.4 Å of the defect's middle, and relaxed 1 way through, of which 1 had its minima relaxed in DFT. The minima and tops given here were then relaxed in r²SCAN+rVV10, with every atom free and the cell fixed, by our own optimiser. A hop's images were roughly relaxed across it, each with a spring to its proposed place, and its saddle was then converged with no spring. A saddle's order was tested only in the guest's own vibrations. The atom was also dropped into the widest channel in r²SCAN+rVV10 itself, and straight over the potential's best landing if that lay within the sheet and no other drop had reached it. The path is the lowest over all those hops, which may be joined through copies by symmetry. Hops that looked far lower than the highest weren't climbed. No path was tried on which the atom stays behind in place of one of the sheet's, or carries one away, so a lower route may exist.", "lab_check": "This kind missed its only measured barrier: r²SCAN+rVV10 gives 4.2 eV for H through flat graphene, four times the 1.0 eV that one lab infers for it (Sun et al., arXiv:1912.09220), perhaps of another process. H's binding to graphene is within 3% of a value inferred from its lifetime on graphite, and Si's bond in graphene's vacancy within 4% of its imaged length. Six of seven observed sites or moments are right. The exception is H on h-BN, which is seen on B in a thin film, and here rests unbonded. Nothing is checked for the chalcogenides, or for a barrier at a defect.", "known_errors": "The search can miss a lower path or minimum. Two random cases that were searched again, harder and from another seed, gave the same within 1 meV, which is too few to say how often. The cell's size is still untested for atoms. The other functionals are at the main one's lattice constant, so part of their spread is strain. In graphene and h-BN, RPBE gains about 0.8 eV for each Å by which the sheet's bonds lengthen in all, which can be most of a low barrier, and rev-vdW-DF2 a third of that. ", "definitions": "A minimum counts if the guest has pulled none of the sheet's atoms from its place and lies within 3.2 Å of the defect's axis, or else only where no other was found. A landing is the lowest such one that an atom dropped from that side relaxed into, which can lie within the sheet, or any lower one on the paths at over 2.1 Å from the middle on that side, if the way from there has the same top, or one that it slides on into, over humps of under 0.1 eV. A barrier is the path's top over that landing, so it leaves out the energy to get away again afterwards. The binding energy is the free atom's and the empty sheet's, less that of the deepest minimum that counts, which needn't lie on the path. A height is over the sheet's middle plane, as that lies about the atom.", "empty_sheet": {"cell": "Mo27S52", "lattice_constant_A": 3.176, "faces_are_alike": true, "widest_straight_channel_radius_to_the_nuclei_A": 1.73, "cell_moment_muB": 0, "gap_between_the_cells_levels_at_Γ_eV": {"r²SCAN+rVV10": 1.19, "HSE06+D3(BJ)": 1.69}, "about": "It was relaxed from the lowest form that an earlier search, in our DFT code, had found from starts near the plain cut. One whose atoms have hopped to other sites could be lower.", "largest_move_as_the_opening_relaxed_A": 0.19}, "free_atom_moment_muB": {"r²SCAN+rVV10": 3.0, "HSE06+D3(BJ)": 3.0, "rev-vdW-DF2": 3.0, "RPBE+D3(0)": 3.0}, "outcome": "In r²SCAN+rVV10 the top lies 6.4 eV under the free atom, so the barrier and any rate are only those of moving between two bound sites, and not of getting free. From above the atom first stopped at a height of 0.9 Å, but a way with no hump of over 0.1 eV leads on from there to a minimum that is 0.32 eV lower, in r²SCAN+rVV10 on the quicker settings. So that minimum is taken as the landing. In r²SCAN+rVV10 the opening holds the atom 5.5 eV more tightly than the perfect sheet's face does, so getting away costs more than passing.", "energies": {"barrier_from_above_eV": {"r²SCAN+rVV10": 0.3, "HSE06+D3(BJ)": 0.3, "rev-vdW-DF2": 0.3, "RPBE+D3(0)": 0.31}, "binding_energy_eV": {"r²SCAN+rVV10": 6.66, "HSE06+D3(BJ)": 6.94, "rev-vdW-DF2": 6.84, "RPBE+D3(0)": 6.43}, "top_over_the_free_atom_eV": {"r²SCAN+rVV10": -6.36, "HSE06+D3(BJ)": -6.64, "rev-vdW-DF2": -6.54, "RPBE+D3(0)": -6.11}, "deepest_minimum_over_half_a_molecule_of_N₂_eV": {"r²SCAN+rVV10": -1.88, "HSE06+D3(BJ)": -2.07, "rev-vdW-DF2": -1.73, "RPBE+D3(0)": -1.4}, "top_over_half_a_molecule_of_N₂_eV": {"r²SCAN+rVV10": -1.58, "HSE06+D3(BJ)": -1.78, "rev-vdW-DF2": -1.42, "RPBE+D3(0)": -1.08}, "deepest_minimum_over_an_adatom_on_the_perfect_sheet_eV": {"r²SCAN+rVV10": -5.54, "HSE06+D3(BJ)": -5.9, "rev-vdW-DF2": -5.4, "RPBE+D3(0)": -5.0}, "top_over_an_adatom_on_the_perfect_sheet_eV": {"r²SCAN+rVV10": -5.24, "HSE06+D3(BJ)": -5.61, "rev-vdW-DF2": -5.09, "RPBE+D3(0)": -4.69}}, "agreement": {"barrier_from_above": "The 4 functionals span 0.010 eV (3% of r²SCAN+rVV10's value), and agree on the sign.", "binding_energy": "The 4 functionals span 0.51 eV (8% of r²SCAN+rVV10's value), and agree on the sign.", "top_over_the_free_atom": "The 4 functionals span 0.53 eV (8% of r²SCAN+rVV10's value), and agree on the sign."}, "the_guest's_vibrations_per_cm": {"about": "Harmonic, and negative where imaginary. The sheet is held still, so the top's lowest, which is taken as the one along the path, can be real. Those under about 100, or 200 for H, are within the noise.", "at_the_landing_from_above": [437, 676, 681], "at_the_top": [-293, 687, 709]}, "what_zero_point_energy_would_add_to_the_barrier_eV": -0.02, "rates": {"about": "Passages a second of an atom at the upper landing, by harmonic transition-state theory with no tunnelling: the prefactor times exp(−barrier/kT). The prefactor has only the guest's own vibrations and zero-point energy, with the sheet held still and soft or imaginary modes taken as at least 50 cm⁻¹, so it's rough, by a factor of ten or more. It leaves out getting away on the far side, and the atom's leaving, pairing or etching the sheet by easier ways.", "at_25_C": {"log10_of_the_prefactor_per_s": 13.2, "log10_of_the_rate_per_s": {"r²SCAN+rVV10": 8.1, "HSE06+D3(BJ)": 8.1, "rev-vdW-DF2": 8.1, "RPBE+D3(0)": 7.9}, "spread_in_decades": 0.2}, "at_400_C": {"log10_of_the_prefactor_per_s": 13.1, "log10_of_the_rate_per_s": {"r²SCAN+rVV10": 10.9, "HSE06+D3(BJ)": 10.9, "rev-vdW-DF2": 10.9, "RPBE+D3(0)": 10.8}, "spread_in_decades": 0.1}}, "landing_from_above": {"height_A": 0.59, "nearest_neighbours_A": {"Mo": [1.94, 1.95, 1.95]}, "moment_in_the_guest's_paw_sphere_muB": 0.04, "guest_bader_charge_e": -1.28, "largest_move_of_a_sheet_atom_A": 0.24, "cell_moment_muB": {"r²SCAN+rVV10": 1.0, "HSE06+D3(BJ)": 1.0, "rev-vdW-DF2": 1.0, "RPBE+D3(0)": 1.0}, "largest_opposed_moments_in_the_atoms'_spheres_muB": {"HSE06+D3(BJ)": [0.54, -0.13]}, "gap_between_the_cells_levels_at_Γ_eV": {"r²SCAN+rVV10": 0.41, "HSE06+D3(BJ)": 0.97}}, "top_of_the_path": {"height_A": 0.0, "nearest_neighbours_A": {"Mo": [1.92, 1.92, 1.93]}, "moment_in_the_guest's_paw_sphere_muB": 0.06, "guest_bader_charge_e": -1.31, "largest_move_of_a_sheet_atom_A": 0.33, "sheet_bonds_opened": ["Mo–Mo from 2.84 to 3.40 Å"], "cell_moment_muB": {"r²SCAN+rVV10": 1.0, "HSE06+D3(BJ)": 1.0, "rev-vdW-DF2": 1.0, "RPBE+D3(0)": 1.0}, "gap_between_the_cells_levels_at_Γ_eV": {"r²SCAN+rVV10": 0.26, "HSE06+D3(BJ)": 0.76}, "energy_of_deforming_the_sheet_alone_eV": 1.2}, "path": {"about": "From above to below, in r²SCAN+rVV10 on the quicker settings and the coarser mesh. Energies count from the landing from above, and the images' include the smearing's entropy. Images are only roughly relaxed, on springs, and can lie a few per cent over a saddle. Of two humps in a hop that mirror each other only one was climbed.", "steps": [{"minimum_eV": 0.0, "height_A": 0.59, "nearest_neighbours_A": {"Mo": [1.94, 1.95, 1.95]}}, {"hop": "climbed", "top_eV": 0.33, "images_height_A": [0.59, 0.3, 0.0, -0.3, -0.59], "images_eV": [0.0, 0.15, 0.33, 0.15, 0.0], "images_cell_moment_muB": [1.0, 1.0, 1.0, 1.0, 1.0]}, {"minimum_eV": 0.0, "height_A": -0.59, "nearest_neighbours_A": {"Mo": [1.94, 1.95, 1.95]}}], "crosses_this_far_from_the_axis_A": 0.1}, "structures": {"about": "Cartesian positions in Å, from r²SCAN+rVV10, of the guest and then of 24 of the sheet's atoms about its way.", "cell": [[14.29, 8.25, 0.0], [-14.29, 8.25, 0.0], [0.0, 0.0, 17.0]], "empty": ["Mo 3.12 -1.80 0.00", "Mo 1.42 0.82 0.00", "S 3.05 0.02 1.56", "S 3.05 0.02 -1.56", "Mo 4.72 0.92 0.00", "Mo -1.42 0.82 0.00", "Mo -3.15 3.62 0.00", "S -1.54 2.63 1.56", "S -1.54 2.63 -1.56", "Mo 0.00 3.60 0.00", "S 1.54 2.63 1.56", "S 1.54 2.63 -1.56", "Mo 3.15 3.62 0.00", "Mo -1.56 -4.54 0.00", "Mo -3.12 -1.80 0.00", "S -1.51 -2.65 1.56", "S -1.51 -2.65 -1.56", "Mo 1.56 -4.54 0.00", "Mo 0.00 -1.64 0.00", "S 1.51 -2.65 1.56", "S 1.51 -2.65 -1.56", "Mo -4.72 0.92 0.00", "S -3.05 0.02 1.56", "S -3.05 0.02 -1.56"], "landing_from_above": ["N -0.03 -0.01 0.60", "Mo 3.15 -1.82 0.01", "Mo 1.57 0.90 -0.03", "S 3.13 0.03 1.55", "S 3.14 0.00 -1.57", "Mo 4.76 0.91 -0.02", "Mo -1.61 0.97 0.04", "Mo -3.18 3.68 0.00", "S -1.60 2.75 1.59", "S -1.58 2.73 -1.56", "Mo 0.00 3.64 0.01", "S 1.59 2.70 1.55", "S 1.57 2.71 -1.57", "Mo 3.17 3.66 -0.02", "Mo -1.59 -4.58 0.00", "Mo -3.15 -1.82 0.01", "S -1.58 -2.74 1.58", "S -1.54 -2.73 -1.55", "Mo 1.60 -4.59 0.00", "Mo 0.03 -1.88 0.03", "S 1.58 -2.76 1.59", "S 1.58 -2.74 -1.56", "Mo -4.76 0.92 0.00", "S -3.16 0.00 1.58", "S -3.13 0.03 -1.55"], "top_of_the_path": ["N -0.07 -0.03 0.00", "Mo 3.15 -1.82 0.00", "Mo 1.60 0.92 0.00", "S 3.15 0.03 1.56", "S 3.15 0.03 -1.56", "Mo 4.78 0.92 0.00", "Mo -1.70 0.99 0.00", "Mo -3.19 3.70 0.00", "S -1.61 2.76 1.58", "S -1.61 2.75 -1.58", "Mo 0.00 3.63 0.00", "S 1.60 2.71 1.56", "S 1.60 2.71 -1.56", "Mo 3.18 3.67 0.00", "Mo -1.60 -4.60 0.00", "Mo -3.13 -1.81 0.00", "S -1.56 -2.75 1.58", "S -1.56 -2.75 -1.58", "Mo 1.61 -4.61 0.00", "Mo 0.01 -1.95 0.00", "S 1.58 -2.77 1.58", "S 1.58 -2.77 -1.58", "Mo -4.79 0.91 0.00", "S -3.17 0.02 1.59", "S -3.17 0.02 -1.58"]}, "run_times": ["r²SCAN+rVV10 relaxations of the perfect sheet's unit in VASP, at eight lattice constants (3 atoms): 1,317 s on 8 vCPUs (AMD EPYC).", "r²SCAN+rVV10 relaxation in VASP, with any trials of other spin states, 8 runs (79 to 80 atoms): 935 to 12,914 s each on 32 vCPUs (AMD EPYC, Intel Xeon).", "a search for resting places and paths, by the learned potential PET-MAD-S 1.6 (80 atoms): 143 s on 8 vCPUs (AMD EPYC).", "r²SCAN+rVV10 relaxation of one image across its path, in VASP, 9 runs (80 atoms): 2,460 to 13,865 s each on 16 vCPUs (AMD EPYC, Intel Xeon).", "r²SCAN+rVV10 search for a saddle in VASP, with the guest's vibrations and any trials of other spin states there, 2 runs (80 atoms): 5,168 to 9,422 s each on 32 vCPUs (AMD EPYC, Intel Xeon).", "single points in VASP, with any trials of other spin states, by r²SCAN+rVV10, rev-vdW-DF2, RPBE+D3(0), 3 runs (79 to 80 atoms): 5,588 to 13,374 s each on 16 vCPUs (AMD EPYC, Intel Xeon).", "single points in VASP, with any trials of other spin states, by r²SCAN+rVV10, HSE06+D3(BJ), 3 runs (79 to 80 atoms): 3,960 to 6,773 s each on 32 vCPUs (AMD EPYC, Intel Xeon).", "single points in VASP, with any trials of other spin states, by r²SCAN+rVV10 (79 atoms): 13,554 s on 16 vCPUs (AMD EPYC).", "the guest's vibrations by finite differences, in r²SCAN+rVV10, in VASP (80 atoms): 4,008 s on 16 vCPUs (AMD EPYC).", "single points in VASP, with any trials of other spin states, by r²SCAN+rVV10, rev-vdW-DF2, RPBE+D3(0), 2 runs (1 to 2 atoms): 296 to 810 s each on 8 vCPUs (AMD EPYC).", "single points in VASP, with any trials of other spin states, by r²SCAN+rVV10, HSE06+D3(BJ), 2 runs (1 to 2 atoms): 225 to 482 s each on 8 vCPUs (AMD EPYC).", "single points in VASP, with any trials of other spin states, by r²SCAN+rVV10 (1 atoms): 145 s on 8 vCPUs (AMD EPYC).", "r²SCAN+rVV10 relaxation in VASP, with any trials of other spin states (2 atoms): 235 s on 8 vCPUs (AMD EPYC)."]}